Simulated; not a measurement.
{"formula": "Ca6TeS4", "space_group": "Cmcm", "property": "orbital make-up of the electronic states", "method": {"name": "r²SCAN+rVV10, with Löwdin's projections of the states", "program": "our DFT code", "known_error": "In our tests on 61 crystals, our DFT code and VASP agreed within 0.05 eV on a centre and 1 point on a share nine times in ten, but another choice of orbitals often changes a share by 10 to 60% of itself, and typically moves a centre by 0.1 eV, or by 0.3 for an early metal's d and 0.7 for a metal's p."}, "notes": ["Our DFT code projects the states on free atoms' orbitals, made orthogonal by Löwdin's method, and our own script averages over energy, so counts and shares are approximate.", "The values leave out spin–orbit coupling.", "The remaining notes are on the crystal's structure and ground state.", "r²SCAN+rVV10 can give a metal moments that are too large, or that the real one lacks, and can choose the wrong order."], "caution": "The crystal's structure or ground state is in some doubt; see the notes after the results.", "structure": {"cell": {"a": 4.076, "b": 13.34, "c": 20.496}, "sites": [["Ca", "4a", 0, 0, 0], ["Ca", "4c", 0, 0.1579, 0.25], ["Ca", "8f", 0, 0.2722, 0.5804], ["Ca", "8f", 0, 0.4643, 0.1602], ["Te", "4c", 0, 0.837, 0.25], ["S", "8f", 0, 0.0956, 0.1221], ["S", "8f", 0, 0.3635, 0.0434]], "relaxed_in": "r²SCAN+rVV10", "starting_structure": "a calculated one from the Alexandria database"}, "values": {"filled_shells": null, "shares_at_the_fermi_level_percent": null}, "ground_state": {"method": "r²SCAN+rVV10", "program": "our DFT code", "energy_above_hull_meV_per_atom": 85, "magnetic_order": "ferromagnetic", "kind_of_order_is_decided_in_this_method": false}, "notes_on_the_results": {"notes": ["A run for this analysis departs from the ground state's: a moment differs by 0.82 μB. So one of the two isn't converged, or they are in different states. For that reason its figures, which follow, don't count as the crystal's values. Filled states per atom, of the shells that this analysis covers, with their centre, and in brackets their mean energies around the 10% and the 90% mark: Te 5s, 1.9 electrons at −12.57 eV (−12.77 to −11.92); Te 5p, 5.3 electrons at −4.17 eV (−5.29 to −3.26); S 3p, 5.4 electrons at −4.73 eV (−5.68 to −4.02). Energies are from the Fermi level, and states are counted down to −17 eV. A shell may have gaps between its marks, and a little weight in a distant band can pull either one far out.", "A run for this analysis departs from the ground state's: a moment differs by 0.82 μB. So one of the two isn't converged, or they are in different states. For that reason its figures, which follow, don't count as the crystal's values. States at the Fermi level, per eV and per atom of each element: Ca 3d 0.419, Te 5s 0.004, Te 5p 0.047 and S 3p 0.019. So the states there are 73% Ca 3d, 1% Te 5p, 2% S 3p and 23% in other orbitals. The d shell of Ca is wide enough to take in part of its neighbours' states, so its share can be too high. All the states, of both spins, per eV and atom: 0.312 at the Fermi level. Below it they average 0.423 over 0.3 eV and 0.122 over 1.5 eV, and above it 0.366 and 0.510. Within 1.5 eV of the Fermi level, and averaged over about 0.1 eV, that density is highest (0.72) at +1.25 eV. Unaveraged, it is under 0.002, as in a gap or a very light band, from about −2.63 to −0.78 eV.", "The remaining notes are on the crystal's structure and ground state.", "The magnetic order is undecided, since a rougher run with opposed spins, which are slight within the atomic spheres, ended near or below parallel spins and wasn't followed up."]}, "run_times": {"this_property": ["Our DFT code, r²SCAN+rVV10 single point with density of states, 8 runs (22 atoms, 1,156-point k-mesh for the density of states, spin-polarised): from 3.2 min to 13 min (both of those: 243 k-points) on 16 vCPUs, summing to 58 min.", "Of these, the runs added for the analysis of the shells (methods run: r²SCAN+rVV10) used 7.8 vCPU-hours.", "Of these, the runs added for the analysis of the Fermi level (methods run: r²SCAN+rVV10) used 7.6 vCPU-hours.", "A calculation may also rest on runs that weren't added for it."]}}